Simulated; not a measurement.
{"title": "Cl* + H* → HCl(g), at an adatom and the nearest rest atom (N–H and Ga–Cl) on otherwise H-covered GaN(0001)-2×2 with N adatoms", "sort": "recombinative desorption", "process": "epitaxy on GaN from the vapour, or its doping, pretreatment or contamination", "equation": "Cl* + H* → HCl(g)", "surface": "H-covered GaN(0001)-2×2 with N adatoms: the face that ends in Ga, with one adatom over a hollow and one rest atom in each 2×2 unit. Each dangling bond bears H, except at the reacting site. The site is an adatom and the nearest rest atom (N and Ga), of which the first bears H and the second Cl. In the equation, * marks a group on the surface.", "series": [{"series": "recombinative desorption, as the reaction changes (crystal: GaN; face: (0001)-2×2 with N adatoms; cover of the other sites: H; site: an adatom and the nearest rest atom)", "what_changes": "the reaction", "here": "Cl* + H* → HCl(g), at an adatom and the nearest rest atom (N–H and Ga–Cl)"}, {"series": "recombinative desorption, as the face changes (reaction: Cl* + H* → HCl(g); crystal: GaN; cover of the other sites: H)", "what_changes": "the face", "here": "(0001)-2×2 with N adatoms, at an adatom and the nearest rest atom (N–H and Ga–Cl)"}, {"series": "recombinative desorption, as the crystal changes (reaction: Cl* + H* → HCl(g); face: (0001)-2×2 with N adatoms; cover of the other sites: H; site: an adatom and the nearest rest atom)", "what_changes": "the crystal", "here": "GaN, at an adatom and the nearest rest atom (N–H and Ga–Cl)"}], "method": {"slab": "The slab has 8 atomic layers, and was built at the bulk's r²SCAN+rVV10 lattice constants. Its lowest two layers are held, as is the underside's ending of H on three dangling bonds in four and BF₃ on the fourth. The top's reconstruction and cover were chosen, and weren't tested against others. For this record DFT relaxed all but the 45 held atoms of the slab's 126 (Ga₄₈B₃N₅₁H₁₄ClF₉), in a periodic cell of 11.01 by 11.01 Å at 120° (1.05 nm²) that is 25 Å high.", "dft": "Plane-wave PAW DFT in our DFT code, with a cutoff of 570 eV (around which the plane waves fade out), a 2×2 mesh of k-points shifted from Γ by 0.5 and 0.5 of a step, Gaussian smearing of 0.02 eV and a dipole correction. Each gas is one molecule in a box, at the same cutoff. Structures were converged on r²SCAN+rVV10's own forces, to 0.03 eV/Å unless a doubt says otherwise, by our optimiser, in which a learned potential only chooses the next point. Each energy is then a single point with a search for lower electronic states, magnetic ones included. The values in HSE06-D3(BJ), rev-vdW-DF2, RPBE and ωB97M-V are such single points on r²SCAN+rVV10's structures, and not those methods' own minima or saddles. RPBE has no dispersion term, so can put a state that dispersion binds, as it does a large adsorbed molecule, far too high.", "search": "Paths were searched with the potential PET-MAD (PET-MAD-S 1.6, learned from r²SCAN without spin), with D3(BJ) added. From 1 choice of reacting atoms it relaxed 80 poses with the bonds half made, tried to climb from 1 of them to saddles, and drove the bonds from 10 other starts, and found 10 paths, repeats included. One of the lowest paths was then tried in DFT. A lower path, or another reaction altogether, may exist.", "zero_point_terms": "They are harmonic, from the vibrations of 10 atoms at and around the reacting bonds, with all the others held. Each is for r²SCAN+rVV10's own states, and needn't suit a method whose value is between others."}, "known_errors": ["This sort of step missed our check against measurements. Against 6 measured barriers to the desorption of H₂ from Si, Ge and diamond, and of HCl and HBr from Ge, with zero-point terms added and the lowest of our mechanisms for each, r²SCAN+rVV10 was off by 0.33 eV on average (15% of their mean size), and too high in 4. On the same structures the error was 0.34 eV (15%) in HSE06-D3(BJ), 0.43 eV (19%) in rev-vdW-DF2, 0.49 eV (21%) in RPBE. Of 8 differences over 0.3 eV between those cases, r²SCAN+rVV10 had the right sign in 8, and was off by 0.63 eV (39%) on average. Most of the references rest on desorption peaks with an assumed prefactor, and are uncertain by about 15%. The largest misses, on diamond, are each for one mechanism. ", "In 94 random steps of this kind, a second search with two to four times the tries found a path more than 0.1 eV lower, or one with no barrier, in 6, where barriers averaged 1.0 eV. Six slower ones hadn't ended, and neither search can find a mechanism that wasn't among its routes.", "On our structures, mostly of non-metals, VASP's single points repeated 133 of r²SCAN+rVV10's barriers to 0.008 eV on average (1% of their mean size), and 159 reaction energies to 0.012 eV (1%). A finer k-mesh moved such values by under 0.01 eV on average (under 1%), and by 0.17 eV at most.", "Energies are electronic ones, extrapolated to no smearing, with no zero-point, thermal or entropy terms and no spin–orbit coupling. They hold for this slab and coverage, and the slab's size wasn't varied for this case."], "reacting_bonds": {"site_and_mechanism": "the two groups join and leave", "bonds_to_form": ["H125–Cl126"], "bonds_to_break": ["N119–H125"], "bonds_free_to_break_or_stay": ["Ga3–Cl126"]}, "outcome": "No saddle was found. The atoms were dragged into the product's bonding, and fell out of it when they were let go. So as far as it was followed, the step needs only the rise to the products apart. The rest of the way to the gas wasn't calculated.", "values": [{"quantity": "rise with no saddle", "definition": "The energy of the products apart less that of the surface before the step. r²SCAN+rVV10 found no saddle on the way. The other methods didn't test for one.", "eV": {"r²SCAN+rVV10": 4.6, "HSE06-D3(BJ)": 4.67, "rev-vdW-DF2": 4.23, "RPBE": 3.74, "ωB97M-V": 4.73}, "agreement": "The slab's 4 methods with dispersion span 0.50 eV, or 11% of r²SCAN+rVV10's value.", "zero_point_term_to_add_eV": {"r²SCAN+rVV10": -0.16}}, {"quantity": "reaction energy", "definition": "The energy of the products apart less that of the surface before the step. It's negative where the step releases energy. The surface after is the lowest of 2 relaxed forms.", "eV": {"r²SCAN+rVV10": 4.6, "HSE06-D3(BJ)": 4.67, "rev-vdW-DF2": 4.23, "RPBE": 3.74, "ωB97M-V": 4.73}, "agreement": "The slab's 4 methods with dispersion agree on the sign, and span 0.50 eV, or 11% of r²SCAN+rVV10's value. RPBE, without dispersion, has the same sign as r²SCAN+rVV10.", "zero_point_term_to_add_eV": {"r²SCAN+rVV10": -0.16}}], "states": {"about": "All of these are r²SCAN+rVV10's, unless a key names another method. An atom's number is its place in the cell, and a bonded neighbour is any atom within about 1.3 times the sum of the covalent radii, which at a saddle can be a mere contact. Energies count from the surface before the step, with any arriving gas far away. Stiff vibrations are the harmonic ones above 1300 cm⁻¹, of the atoms around the reacting bonds alone. A slab's gap and edges are those of the whole thin slab at its k-points, surface states and underside included, so they aren't the material's own. Those points omit Γ, so they can overstate even the slab's gap, and serve only to compare states. Where a molecule has no bound empty level, its LUMO is a state of its box. The dipole is the whole cell's, and is positive where its positive end is on top.", "in_order": [{"state": "the surface before the step", "is": "a minimum", "energy_eV": 0.0, "lengths_Å": {"H125–Cl126": 3.66, "N119–H125": 1.02, "Ga3–Cl126": 2.23}, "stiff_vibrations_per_cm": [3517], "bonded_neighbours_Å": {"Ga3": "N17 1.90, N13 1.90, N15 1.90, Cl126 2.23", "N119": "H125 1.02, Ga10 2.05, Ga7 2.06, Ga6 2.06", "H125": "N119 1.02", "Cl126": "Ga3 2.23"}, "bader_charges_e": {"Ga3": 1.68, "N119": -1.41, "H125": 0.38, "Cl126": -0.69}, "gap_eV": {"r²SCAN+rVV10": 2.73, "HSE06-D3(BJ)": 3.57}, "band_edges_from_the_vacuum_eV": {"r²SCAN+rVV10": {"highest_filled": -5.92, "lowest_empty": -3.19}, "HSE06-D3(BJ)": {"highest_filled": -6.4, "lowest_empty": -2.83}}, "dipole_e_Å": 1.36}, {"state": "the path's start", "is": "a minimum", "energy_eV": 0.0, "lengths_Å": {"H125–Cl126": 3.66, "N119–H125": 1.02, "Ga3–Cl126": 2.23}}, {"state": "the path's end", "is": "no minimum, but the point to which the atoms were dragged", "energy_eV": 4.18, "lengths_Å": {"H125–Cl126": 1.29, "N119–H125": 2.71, "Ga3–Cl126": 4.54}}, {"state": "the surface after the step", "is": "a minimum", "bonded_neighbours_Å": {"Ga3": "N17 1.83, N15 1.85, N13 1.85", "N119": "Ga7 1.97, Ga6 1.97, Ga10 1.98"}, "bader_charges_e": {"Ga3": 1.59, "N119": -1.47}, "gap_eV": {"r²SCAN+rVV10": 1.24, "HSE06-D3(BJ)": 2.12}, "band_edges_from_the_vacuum_eV": {"r²SCAN+rVV10": {"highest_filled": -4.67, "lowest_empty": -3.44}, "HSE06-D3(BJ)": {"highest_filled": -5.19, "lowest_empty": -3.06}}, "dipole_e_Å": 1.26}, {"state": "the leaving gas", "is": "a molecule of HCl", "lengths_Å": {"H125–Cl126": 1.28}, "stiff_vibrations_per_cm": [2973], "bonded_neighbours_Å": {"H125": "Cl126 1.28", "Cl126": "H125 1.28"}, "bader_charges_e": {"H125": 0.29, "Cl126": -0.29}, "homo_lumo_gap_eV": {"r²SCAN+rVV10": 7.77, "HSE06-D3(BJ)": 8.29}}]}, "structures": {"about": "Positions in Å of the reacting groups and the atoms that hold them, with the vacuum along +z. The slab is periodic in its plane, so two bonded atoms may be printed a cell apart. The minima and saddles are r²SCAN+rVV10's.", "the path's start": "Ga3 0.92 1.59 16.28; Ga6 3.59 3.32 16.46; Ga7 1.08 4.77 16.46; Ga10 3.59 6.21 16.45; N13 1.82 0.03 15.67; N15 -0.89 1.59 15.67; N17 1.82 3.15 15.67; N119 2.75 4.77 17.66; H125 2.74 4.75 18.68; Cl126 0.92 1.59 18.51", "the surface after the step": "Ga3 0.92 1.59 15.93; Ga6 3.58 3.39 16.56; Ga7 1.14 4.79 16.56; Ga10 3.55 6.15 16.54; N13 1.83 0.00 15.67; N15 -0.91 1.58 15.67; N17 1.82 3.15 15.66; N119 2.74 4.75 17.70"}, "run_times": ["relaxations with the learned potential PET-MAD and D3(BJ) (126 atoms): 59 s on 8 vCPUs (AMD EPYC).", "search for the step's paths with the learned potential PET-MAD and D3(BJ) (126 atoms): 1,518 s on 16 vCPUs (AMD EPYC).", "r²SCAN+rVV10 relaxation in our DFT code, with the learned potential PET-MAD choosing the steps, 3 runs (124 to 126 atoms): 167 to 230 s each on 16 vCPUs (AMD EPYC, Intel Xeon).", "r²SCAN+rVV10 single point in our DFT code, with a search for lower electronic states, 6 runs (124 to 126 atoms): 161 to 605 s each on 16 vCPUs (AMD EPYC, Intel Xeon).", "r²SCAN+rVV10 search for saddles and their ends in our DFT code, with the learned potential PET-MAD choosing the steps (126 atoms): 3,425 s on 16 vCPUs (AMD EPYC).", "r²SCAN+rVV10 relaxation of a molecule in our DFT code, with the learned potential PET-MAD choosing the steps (2 atoms): 25 s on 8 vCPUs (Intel Xeon).", "r²SCAN+rVV10 single point of a molecule in our DFT code, with a search for lower electronic states (2 atoms): 32 s on 8 vCPUs (Intel Xeon).", "rev-vdW-DF2 single point of a molecule in our DFT code, with a search for lower electronic states (2 atoms): 10 s on 8 vCPUs (AMD EPYC).", "RPBE single point of a molecule in our DFT code, with a search for lower electronic states (2 atoms): 6 s on 8 vCPUs (AMD EPYC).", "HSE06-D3(BJ) single point of a molecule in our DFT code, with a search for lower electronic states (2 atoms): 10 s on 8 vCPUs (AMD EPYC).", "ωB97M-V single point of a molecule in our DFT code, with a search for lower electronic states (2 atoms): 25 s on 8 vCPUs (AMD EPYC).", "rev-vdW-DF2 single point in our DFT code, with a search for lower electronic states, 2 runs (124 to 126 atoms): 256 to 260 s each on 16 vCPUs (AMD EPYC, AMD EPYC 9755).", "RPBE single point in our DFT code, with a search for lower electronic states, 2 runs (124 to 126 atoms): 112 to 255 s each on 16 vCPUs (AMD EPYC, Intel Xeon).", "HSE06-D3(BJ) single point in our DFT code, with a search for lower electronic states, 2 runs (124 to 126 atoms): 691 to 945 s each on 16 vCPUs (AMD EPYC, Intel Xeon).", "ωB97M-V single point in our DFT code, with a search for lower electronic states, 2 runs (124 to 126 atoms): 4,415 to 5,139 s each on 16 vCPUs (AMD EPYC 9755, Intel Xeon).", "r²SCAN+rVV10 force constants by finite differences in our DFT code, 2 runs (124 to 126 atoms): 836 to 1,506 s each on 16 vCPUs (AMD EPYC, Intel Xeon).", "r²SCAN+rVV10 force constants by finite differences in our DFT code (2 atoms): 21 s on 8 vCPUs (AMD EPYC)."]}